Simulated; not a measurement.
{"formula": "ScMg3", "space_group": "P6_3/mmc", "property": "orbital make-up of the electronic states", "method": {"name": "r²SCAN, with Löwdin's projections of the states", "program": "our DFT code", "known_error": "In our tests on 61 crystals, our DFT code and VASP agreed within 0.05 eV on a centre and 1 point on a share nine times in ten, but another choice of orbitals often changes a share by 10 to 60% of itself, and typically moves a centre by 0.1 eV, or by 0.3 for an early metal's d and 0.7 for a metal's p."}, "notes": ["Our DFT code projects the states on free atoms' orbitals, made orthogonal by Löwdin's method, and our own script averages over energy, so counts and shares are approximate.", "A shell's centre is the mean energy of the middle 80% of its filled states, over all its element's atoms, and its marks are the means around their 10% and 90% points. Its count includes its share of the bonds, so a formally empty shell has one too.", "Energies are from the Fermi level, and states are counted down to −17 eV. A shell may have gaps between its marks, so its centre is a mean and needn't be a level. Weight in a distant band can pull a mark far out, and the centre too.", "Densities of states are of both spins, and are converged to about 5%, except beside narrow peaks and in dips. Those at the Fermi level are averaged over about 0.1 eV, so beside a steep edge they take in its tail.", "The rest of the states lies in shells that aren't named, such as most elements' outer s, or in no orbital, as between the atoms. Most metals' empty p shells aren't projected on, so their neighbours' counts and shares take in part of that weight.", "The d shell of Sc is wide enough to take in part of the neighbours' states, so its weight in the filled states and at the Fermi level can be too high."], "values": {"filled_shells": {"Sc 3d": {"electrons_per_atom": 2.3, "centre_eV": -0.91, "lower_mark_eV": -2.6, "upper_mark_eV": -0.1}}, "states_at_the_fermi_level_per_eV_per_atom": 0.95, "mean_states_per_eV_per_atom_in_ranges_from_the_fermi_level": {"−1.5 to 0 eV": 0.62, "−0.3 to 0 eV": 0.84, "0 to 0.3 eV": 0.7, "0 to 1.5 eV": 0.73}, "shares_at_the_fermi_level_percent": {"Sc 3d": 64, "the rest": 36}, "states_at_the_fermi_level_per_eV_per_atom_of_its_element": {"Sc 3d": 2.42}}, "structure": {"cell": {"a": 6.433, "c": 5.092}, "sites": [["Sc", "2c", "1/3", "2/3", 0.25], ["Mg", "6h", 0.8336, 0.6672, 0.25]], "relaxed_in": "r²SCAN", "starting_structure": "a calculated one from the Alexandria database"}, "ground_state": {"method": "r²SCAN", "program": "our DFT code", "energy_above_hull_meV_per_atom": 0, "magnetic_order": "none"}, "notes_on_the_results": {"notes": ["Within 1.5 eV of the Fermi level the density of states, per eV and atom and averaged over about 0.1 eV, is highest (1.14) at +1.35 eV. Within 1.5 eV of the Fermi level it is lowest (0.42) at the lower end of that range.", "The remaining notes are on the crystal's structure and ground state.", "The crystal's relaxation began in space group Cmcm with 8 atoms in the primitive cell, and ended within 0.03 Å of the higher symmetry of space group P6_3/mmc."]}, "run_times": {"this_property": ["Our DFT code, r²SCAN single point with density of states (8 atoms, 7×7×7 k-mesh, 1,872-point k-mesh for the density of states): 25 s on 16 vCPUs (Intel Xeon)."]}}